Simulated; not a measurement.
{"formula": "CrCo2GaC", "space_group": "P4/mmm", "property": "optical response and colour of a metal", "method": {"name": "r²SCAN", "program": "dft", "known_error": "In our tests on 21 metals, its reflectance near 633 nm missed the measured one by 4 percentage points in the median, but by 19 to 28 in copper, TiN and AuAl₂, and in an earlier test by 38 in VN."}, "notes": ["The spectrum is that of independent particles, without local fields or spin–orbit coupling. The free electrons' damping isn't calculated, but taken as 0.1 eV. The transitions between bands are smeared by 0.1 eV, and their lifetimes, which would smooth peaks and dips, are left out.", "A reflectance is a flat surface's at normal incidence, and the colour is that of its mirror reflection in daylight. They and ε are means over polarisations. The film is free-standing and has that mean ε, and the sunlight is AM1.5G. The sphere is far smaller than the wavelength, and a value for a range is a mean over photon energy. The dip is the lowest clear local minimum from 390 to 750 nm, and its place is only rough.", "These are the figures of the magnetic order that is given, and can change much with that order. The plasma energy and colour can be far off if the moments are false.", "The lowest plasmon is taken as the first energy at which ε₁ rises through zero with an ε₂ under 2, or under 5 if that zero is sharp. The strongest peak of energy loss can lie far higher. Over 8 eV ε₁ often grazes zero, so the plasmon can be many eV wide, and another zero could have counted. Its energy hasn't been tested against measurement.", "The remaining notes are on the crystal's structure and ground state.", "r²SCAN puts the magnetic metals Cr, Fe and Co too low in energy beside many of their compounds, so one that has been made can seem unstable, most of all where that element is among its competing phases.", "r²SCAN can give a metal moments that are too large, or that the real one lacks, and can choose the wrong order."], "values": {"unscreened_plasma_energy_of_free_electrons_eV": 3.53, "least_unscreened_plasma_energy_over_polarisations_eV": 3.09, "polarisation_of_plasmon_and_onset": "along c", "lowest_plasmon_eV": 17.37, "interband_onset_eV": null, "reflectance_percent": {"450 nm": 43, "550 nm": 45, "633 nm": 50, "650 nm": 50}, "permittivity_at_633_nm": {"ε1": 5.5, "ε2": 20}, "dip_in_reflectance": {"wavelength_nm": 400, "reflectance_percent": 39}, "interband_ε2": {"0.5 eV": 22, "0.75 eV": 26, "1 eV": 18, "1.25 eV": 20, "1.5 eV": 20, "2 eV": 19, "3 eV": 11, "5 eV": 13}, "colour_CIELAB": {"L*": 74, "a*": 4, "b*": 4, "C*": 5}, "sunlight_absorbed_by_an_opaque_piece_percent": 51, "daylight_through_a_10_nm_film_percent": 28, "width_of_hyperbolic_range_eV": 0.0, "absorption_of_a_small_sphere_in_water_um2_per_um3": {"400 to 700 nm": 14, "700 to 1350 nm": 4.5}, "mean_interband_ε2_from_800_to_2500_nm": 21}, "structure": {"cell": {"a": 3.768, "c": 3.817}, "sites": [["Cr", "1a", 0, 0, 0], ["Co", "2e", 0, 0.5, 0.5], ["Ga", "1c", 0.5, 0.5, 0], ["C", "1b", 0, 0, 0.5]], "relaxed_in": "r²SCAN", "starting_structure": "a calculated one from the Alexandria database"}, "ground_state": {"method": "r²SCAN", "program": "dft", "energy_above_hull_meV_per_atom": 90, "magnetic_order": "ferromagnetic"}, "notes_on_the_results": {"notes": ["The free electrons' plasma energy is 3.53 eV (3.1 across c and 4.3 along c). The plasmon is given for light polarised along c, where the crystal conducts best. That polarisation's ε₁ first rises through zero at 0.61 eV, but with an ε₂ of 43 that is too damped to count as a plasmon. The lowest zero that is sharp, or has little loss, is the plasmon at 17.37 eV.", "Up to 8 eV, the mean ε₂ of the transitions between bands has local peaks of 22 at 1.4 eV, 15 at 3.6 eV and 16 at 5.4 eV. For light polarised along c, the ε₂ of the transitions between bands is already over 1 at 0.3 eV, the lowest energy that is looked at, so no onset is given. A clear window, in which it stays under 1 just above the plasmon, is looked for only where the plasmon lies under 5 eV.", "At 633 nm, by axis, ε is 8.4 + 22i across c and −0.39 + 16i along c.", "The absorption of a small sphere of it in water has no strong, clear peak between 0.5 and 5 eV, but rises to 32 μm² per μm³ by 5 eV. The sphere's plasmon needs ε₁ near −3.5 and a small ε₂.", "From 1.38 eV to 2.00 eV, ε₁ is negative for one polarisation and positive for another, and that is the widest of several such stretches. But to count as hyperbolic it has to be larger in size than ε₂ in both, and no such range is 0.05 eV wide. Within that stretch it comes nearest at 1.56 eV, where ε is 17 + 17i across c and −9.1 + 25i along c."]}, "run_times": {"this_property": ["r²SCAN single point with independent-particle optics (5 atoms, 1,568 k-points, 392-point k-mesh for the optics, 70 bands, k·p interpolation between the k-points, spin-polarised): 88 s on 4 vCPUs (Intel Xeon)."]}}